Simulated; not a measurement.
{"formula": "PrOBr", "space_group": "P4/nmm", "property": "lattice thermal conductivity", "of": {"temperature_K": 300}, "method": {"name": "the phonons' Boltzmann equation with three-phonon, four-phonon and isotope scattering, and wave-like tunnelling between branches, on forces from r²SCAN+rVV10", "program": "Our DFT code, phono3py 4.13 and FourPhonon 1.3, with our own scripts for the force constants", "known_error": "In our test of r²SCAN near 300 K on 44 crystals that are bonded in three dimensions, it lay typically 13% above single crystals' measured values and 50% above polycrystals', and one in ten was off by a factor of 2."}, "notes": ["The conductivity is a mean over directions, for the perfect lattice as it is at 0 K, whether or not that survives to this temperature.", "The force constants were fitted to the forces in 108 randomly displaced supercells, with Born charges found by perturbation theory in our DFT code with r²SCAN.", "The strongest bonds set the cubic forces' share, which says little of a loosely held atom.", "The carriers' medians are weighted by the heat that each mode carries, and that of the free path needn't be the product of the other two. These medians follow whichever modes still carry the heat, so more scattering can raise them.", "The carriers' speed along a direction is only its part that way, and the figures that name no direction are of the mean.", "Branches are counted from the lowest at each wavevector.", "The phonons' mesh has 2,025 wavevectors, and a listed mode's share of the heat is that of all its equivalent wavevectors together. The modes nearest Γ also stand for the longer waves that the mesh misses, so their shares, and those of the lowest frequencies, depend on the mesh.", "Tunnelling between branches is in the conductivity, and is left out of the shares of the heat and of the medians.", "The grains' walls are taken to scatter every phonon. The values by axis within one grain include tunnelling.", "The 4f levels of Pr, which scatter phonons and hold heat in a real crystal, are left out.", "Wavevectors q are in the reciprocal axes of the conventional cell.", "Our tests of these vibrations against measurement had no crystal with a partly filled 4f shell in the core.", "The remaining notes are on the crystal's structure and ground state.", "Pr is calculated as trivalent, with its 4f electrons held in the core, so their moment and levels are left out. Its PAW file is pslibrary's, regenerated with an added f projector that was set by agreement with VASP.", "Pr's filled 4f level can really lie above the anions' bands, and narrow the gap greatly.", "The gap in r²SCAN+rVV10 is usually too narrow, unless a real 4f level lies inside it."], "structure": {"origin_choice": 2, "cell": {"a": 4.107, "c": 7.364}, "sites": [["Pr", "2c", 0.25, 0.25, 0.1613], ["O", "2a", 0.75, 0.25, 0], ["Br", "2c", 0.25, 0.25, 0.636]], "relaxed_in": "r²SCAN+rVV10", "starting_structure": "a measured one from the Crystallography Open Database"}, "values": {"conductivity_W_per_m_K": 5.9, "conductivity_by_axis_W_per_m_K": {"a": 7.8, "b": 7.8, "c": 2.1}, "isotopically_pure_conductivity_W_per_m_K": 5.9, "conductivity_in_100_nm_grains_W_per_m_K": 4.7, "conductivity_by_axis_within_one_100_nm_grain_W_per_m_K": {"a": 6.2, "b": 6.2, "c": 1.7}, "frequency_below_which_heat_is_carried_in_100_nm_grains_cm-1": {"50%": 84, "90%": 385}, "percent_of_heat_by_the_lowest_three_branches_in_100_nm_grains": 55, "lattice_thermal_diffusivity_mm2_per_s": 3.3, "isochoric_heat_capacity_MJ_per_m3_K": 1.78, "heat_carriers": {"median_free_path_nm": 16, "median_speed_km_per_s": 2.4, "median_lifetime_ps": 7.4, "percent_of_heat_capacity_that_carries_half_the_heat": 5.8}, "heat_carriers_along_the_best_direction": {"median_speed_km_per_s": 1.9, "median_lifetime_ps": 7.3, "percent_of_heat_capacity_that_carries_half_the_heat": 3.7}, "heat_carriers_along_the_worst_direction": {"median_speed_km_per_s": 1.2, "median_lifetime_ps": 8.0, "percent_of_heat_capacity_that_carries_half_the_heat": 2.2}, "frequency_below_which_heat_is_carried_cm-1": {"50%": 74, "90%": 374}, "percent_of_heat_by_frequency_cm-1": {"0 to 50": 29, "50 to 100": 37, "100 to 150": 15, "150 to 200": 3, "200 to 250": 0, "250 to 300": 0, "300 to 350": 2, "350 to 400": 8, "400 to 450": 4, "over 450": 2}, "percent_of_heat_by_branch": {"1": 19, "2": 22, "3": 21, "4": 4, "5": 3, "6": 2, "7 to 18": 28}, "modes_that_carry_the_most_heat": [{"branch": 3, "at": "q = (1/15, 0, 0)", "equivalent_wavevectors": 4, "frequency_cm-1": 26, "speed_km_per_s": 4.6, "lifetime_ps": 77, "percent_of_heat": 3.5}, {"branch": 2, "at": "q = (1/15, 1/15, 0)", "equivalent_wavevectors": 4, "frequency_cm-1": 21, "speed_km_per_s": 2.7, "lifetime_ps": 190, "percent_of_heat": 2.5}, {"branch": 3, "at": "q = (1/15, 0, 1/9)", "equivalent_wavevectors": 8, "frequency_cm-1": 32, "speed_km_per_s": 4.3, "lifetime_ps": 20, "percent_of_heat": 1.3}, {"branch": 2, "at": "q = (1/15, 0, 0)", "equivalent_wavevectors": 4, "frequency_cm-1": 17, "speed_km_per_s": 3.0, "lifetime_ps": 53, "percent_of_heat": 1.1}, {"branch": 3, "at": "q = (1/15, 1/15, 1/9)", "equivalent_wavevectors": 8, "frequency_cm-1": 42, "speed_km_per_s": 4.4, "lifetime_ps": 16, "percent_of_heat": 1.0}, {"branch": 2, "at": "q = (2/15, 1/15, 1/9)", "equivalent_wavevectors": 16, "frequency_cm-1": 36, "speed_km_per_s": 2.7, "lifetime_ps": 22, "percent_of_heat": 0.9}, {"branch": 3, "at": "q = (2/15, 1/15, 1/9)", "equivalent_wavevectors": 16, "frequency_cm-1": 59, "speed_km_per_s": 4.0, "lifetime_ps": 9.1, "percent_of_heat": 0.8}, {"branch": 3, "at": "q = (1/15, 1/15, 0)", "equivalent_wavevectors": 4, "frequency_cm-1": 37, "speed_km_per_s": 4.6, "lifetime_ps": 21, "percent_of_heat": 0.8}], "heat_capacity_weighted_anharmonic_linewidth_percent_of_frequency": 1.2, "cubic_forces_at_classical_thermal_displacements_percent_of_harmonic": 14, "four_phonon_percent_of_heat_carrying_phonons_scattering": 10, "tunnelling_percent_of_conductivity": 2}, "ground_state": {"method": "r²SCAN+rVV10", "program": "our DFT code", "energy_above_hull_meV_per_atom": 0, "magnetic_order_without_4f_moments": "none"}, "notes_on_the_results": {"notes": ["The conductivity would be 14% higher without four-phonon scattering, and 6% lower in the relaxation-time approximation.", "Our own correction for the longest sound waves, which phono3py's mesh samples poorly, gives 6% of the conductivity.", "By the fitted force constants, the lowest optical mode at Γ is 94 cm⁻¹, moving the atoms mostly perpendicular to c, with 66% of its kinetic energy on Br and 32% on Pr; and the lowest mode of the waves that double the cell, at Z, is 42 cm⁻¹, moving the atoms mostly perpendicular to c, with 83% of its kinetic energy on Pr. A mode can be low because its atoms are heavy, so these shares needn't show which atom is held most loosely.", "A separate calculation of its harmonic spectrum, by frozen waves, found no imaginary mode at its own wavevectors."]}, "run_times": {"this_property": ["Drawing of randomly displaced supercells: 1 s on 4 vCPUs (Intel Xeon).", "Our DFT code, r²SCAN+rVV10 single point, 110 runs: from 8 s (18 atoms, 6 k-points) to 24 s (24 atoms, 12 k-points) on 4 vCPUs (AMD EPYC), summing to 29 min.", "Our DFT code, r²SCAN+rVV10 single point, 2 runs (30 atoms, 10 k-points): 9 s each on 16 vCPUs (AMD EPYC).", "Our DFT code, r²SCAN DFPT permittivity and Born charges with their ground state (6 atoms, 64 k-points, 64-point k-mesh for the field's response in a reduced basis, 288-point k-mesh for the sum of the electric susceptibility): 59 s on 4 vCPUs (AMD EPYC).", "phono3py and FourPhonon, phonon Boltzmann transport with three-phonon scattering and randomly sampled four-phonon processes, after a fit of force constants to given forces (6 atoms, 2,025 three-phonon q-points): 3.1 min on 16 vCPUs (AMD EPYC).", "Together these used 2.9 vCPU-hours."]}}